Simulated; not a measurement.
{"formula": "YbVF7", "space_group": "P2_1/m", "property": "a calculation that gave no result", "of": {"calculation": "relaxation and ground state"}, "method": {"name": "r²SCAN+U (U = 1 eV on V)", "program": "dft"}, "structure": {"cell": {"a": 5.798, "b": 5.467, "c": 8.184, "beta": 105.63}, "sites": [["Yb", "2e", 0.1321, 0.25, 0.2029], ["V", "2e", 0.3358, 0.25, 0.7269], ["F", "2a", 0, 0, 0], ["F", "2e", 0.2735, 0.25, 0.4962], ["F", "2e", 0.395, 0.25, 0.9501], ["F", "4f", 0.1029, 0.0057, 0.7065], ["F", "4f", 0.4301, 0.51, 0.2635]], "relaxed_in": null, "starting_structure": "a guess, made by putting other elements into another crystal's structure, and relaxing or resizing it with learned potentials"}, "notes_on_the_results": {"notes": ["The electrons settled in another state when the bands were calculated."]}, "run_times": {"relaxation_and_ground_state": ["The learned potential PET-OMat, first guess at the structure, which DFT may not use (18 atoms): 9 s on 4 vCPUs (Intel Xeon).", "r²SCAN+U single point, 12 runs: from 35 s (18 atoms, 48 k-points, light settings) to 14 min (18 atoms, 48 k-points, spin-polarised, light settings) on 4 vCPUs (Intel Xeon), summing to 70 min.", "r²SCAN+U single point, 24 runs (spin-polarised): from 52 s (18 atoms, 64 k-points, light settings) to 15 min (36 atoms, 24 k-points, light settings) on 16 vCPUs, summing to 3.0 h.", "r²SCAN+U single point, 5 runs (36 atoms, 80 k-points, spin-polarised): 10 to 17 min each on 32 vCPUs (Intel Xeon), summing to 67 min.", "r²SCAN+U search for the lowest filling of the orbitals, 3 runs (spin-polarised, light settings): from 1.8 min (18 atoms, 12 k-points) to 22 min (36 atoms, 9 k-points) on 4 vCPUs (Intel Xeon), summing to 27 min.", "r²SCAN+U relaxation, with its SCF unconverged, 5 runs (spin-polarised): from 4.3 min (18 atoms, 72 k-points, 3 steps) to 8.5 min (36 atoms, 80 k-points) on 16 vCPUs (Intel Xeon), summing to 32 min.", "r²SCAN+U relaxation, 3 runs (spin-polarised): from 2.5 min (18 atoms, 36 k-points, 5 steps) to 18 min (36 atoms, 50 k-points, 10 steps) on 16 vCPUs (Intel Xeon), summing to 37 min.", "r²SCAN+U relaxation, 5 runs (36 atoms, spin-polarised): from 8.8 min (50 k-points, 2 steps) to 58 min (80 k-points, 12 steps) on 32 vCPUs (Intel Xeon), summing to 2.6 h.", "r²SCAN+U single point, with its SCF unconverged (36 atoms, 80 k-points, spin-polarised): 48 min on 16 vCPUs (Intel Xeon).", "r²SCAN+U single point with band energies, 5 runs (36 atoms, 80 k-points, bands at 109 k-points, spin-polarised): 6.7 to 8.9 min each on 32 vCPUs (AMD EPYC), summing to 40 min.", "Together these used 227 vCPU-hours."]}}